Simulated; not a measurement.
{"series": "Sn in elemental metals, on the host's site", "what_changes": "the host", "about": "These values are gathered from the members' own records, and the series may have further members that aren't given here. A pair of members is compared in the methods that have both. The methods disagree on it if two put it in opposite orders, each by more than any stated margin, and it's otherwise too close to tell if one is within that margin. Signs are counted likewise. A percentage is null where the mean size is within the margin. Agreement between methods doesn't show that they're right.", "quantities": [{"quantity": "the solution energy from the guest's element, with the replaced atom going to its own pure element, in eV", "methods_and_checks": [{"for": ["V", "fcc Co", "Pd"], "about": "The other methods are single points. These solution energies haven't been checked against measurements."}, {"for": ["Zr", "Hf", "β-W", "Re", "Os"], "about": "Calculated in the DFT code at 0 K, at r²SCAN's structures, which began from a learned potential's search. The other methods are single points. These solution energies haven't been checked against measurements."}], "members": [{"member": "V"}, {"member": "fcc Co"}, {"member": "Zr", "r²SCAN": -1.42, "PBEsol": -1.39, "RPBE": -1.17, "optB86b-vdW": -1.28}, {"member": "Pd"}, {"member": "Hf", "r²SCAN": -0.96, "PBEsol": -0.92, "RPBE": -0.74, "optB86b-vdW": -0.8}, {"member": "β-W", "r²SCAN": 1.6, "PBEsol": 1.51, "RPBE": 1.72, "optB86b-vdW": 1.65}, {"member": "Re", "r²SCAN": 1.22, "PBEsol": 1.31, "RPBE": 1.41, "optB86b-vdW": 1.41}, {"member": "Os", "r²SCAN": 1.89, "PBEsol": 1.93, "RPBE": 1.97, "optB86b-vdW": 1.95}]}, {"quantity": "the migration barrier of the guest and a vacancy as a pair, along the easiest direction, in eV", "methods_and_checks": [{"for": ["V", "fcc Co", "Pd"], "about": "The other methods are single points. In metals, solutes' activation energies by vacancies were on average 6% off the measured ones, and their differences 74%. That misses our mark for the differences."}, {"for": ["Zr", "Hf", "β-W", "Re", "Os"], "about": "Calculated in the DFT code at 0 K, at r²SCAN's structures, which began from a learned potential's search. The other methods are single points. In metals, solutes' activation energies by vacancies were on average 6% off the measured ones, and their differences 74%. That misses our mark for the differences."}], "members": [{"member": "V"}, {"member": "fcc Co"}, {"member": "Zr", "r²SCAN": 0.96, "PBEsol": 0.93, "RPBE": 0.83, "optB86b-vdW": 0.88}, {"member": "Pd"}, {"member": "Hf", "r²SCAN": 1.05, "PBEsol": 0.93, "RPBE": 0.96, "optB86b-vdW": 0.94}, {"member": "β-W", "r²SCAN": 3.46, "PBEsol": 3.32, "RPBE": 3.29, "optB86b-vdW": 3.27}, {"member": "Re", "r²SCAN": 2.0, "PBEsol": 2.03, "RPBE": 1.89, "optB86b-vdW": 1.96}, {"member": "Os", "r²SCAN": 3.44, "PBEsol": 3.47, "RPBE": 3.19, "optB86b-vdW": 3.29}]}, {"quantity": "the activation energy with equilibrium vacancies, in eV", "methods_and_checks": [{"for": ["V", "fcc Co", "Pd"], "about": "The other methods are single points. In metals, solutes' activation energies by vacancies were on average 6% off the measured ones, and their differences 74%. That misses our mark for the differences."}, {"for": ["Zr", "Hf", "β-W", "Re", "Os"], "about": "Calculated in the DFT code at 0 K, at r²SCAN's structures, which began from a learned potential's search. The other methods are single points. In metals, solutes' activation energies by vacancies were on average 6% off the measured ones, and their differences 74%. That misses our mark for the differences."}], "members": [{"member": "V"}, {"member": "fcc Co"}, {"member": "Zr", "r²SCAN": 3.13, "PBEsol": 3.03, "RPBE": 2.79, "optB86b-vdW": 2.96}, {"member": "Pd"}, {"member": "Hf", "r²SCAN": 3.39, "PBEsol": 3.17, "RPBE": 3.05, "optB86b-vdW": 3.13}, {"member": "β-W", "r²SCAN": 6.34, "PBEsol": 6.18, "RPBE": 5.85, "optB86b-vdW": 5.95}, {"member": "Re", "r²SCAN": 4.73, "PBEsol": 4.95, "RPBE": 4.48, "optB86b-vdW": 4.73}, {"member": "Os", "r²SCAN": 5.83, "PBEsol": 6.06, "RPBE": 5.42, "optB86b-vdW": 5.75}]}, {"quantity": "the binding energy of the lowest pair of the guest and a vacancy, positive where they attract, in eV", "methods_and_checks": [{"for": ["V", "fcc Co", "Pd"], "about": "The other methods are single points. In metals, solutes' activation energies by vacancies were on average 6% off the measured ones, and their differences 74%. That misses our mark for the differences."}, {"for": ["Zr", "Hf", "β-W", "Re", "Os"], "about": "Calculated in the DFT code at 0 K, at r²SCAN's structures, which began from a learned potential's search. The other methods are single points. In metals, solutes' activation energies by vacancies were on average 6% off the measured ones, and their differences 74%. That misses our mark for the differences."}], "members": [{"member": "V"}, {"member": "fcc Co"}, {"member": "Zr", "r²SCAN": 0.12, "PBEsol": 0.08, "RPBE": 0.1, "optB86b-vdW": 0.1}, {"member": "Pd"}, {"member": "Hf", "r²SCAN": 0.18, "PBEsol": 0.12, "RPBE": 0.15, "optB86b-vdW": 0.13}, {"member": "β-W", "r²SCAN": 0.88, "PBEsol": 0.89, "RPBE": 0.91, "optB86b-vdW": 0.92}, {"member": "Re", "r²SCAN": 0.52, "PBEsol": 0.58, "RPBE": 0.54, "optB86b-vdW": 0.56}, {"member": "Os", "r²SCAN": 0.88, "PBEsol": 0.89, "RPBE": 0.84, "optB86b-vdW": 0.85}]}]}